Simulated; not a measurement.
{"formula": "AgInSe2", "space_group": "I-42d", "property": "an insulator's onset of absorption, refractive index and limiting solar efficiency", "method": {"name": "an absorption spectrum, starting from the crystal as relaxed in r²SCAN+rVV10", "program": "dft", "settings": {"gap": "G0W0", "wavelength": 589, "thickness": 500}, "run_in": "r²SCAN+rVV10", "by_quantity": ["optical gap: r²SCAN+rVV10 with independent particles and G₀W₀'s gap, where absorption reaches 1 per μm", "band gap: G₀W₀ from r²SCAN", "birefringence: r²SCAN+rVV10 with independent particles and G₀W₀'s gap, at long wavelengths; in size", "electronic permittivity: r²SCAN+rVV10 with independent particles and G₀W₀'s gap; a mean over directions", "refractive index: r²SCAN+rVV10 with independent particles and G₀W₀'s gap, at long wavelengths; a mean over directions"], "in_general": "Direct transitions are summed as independent particles, usually on r²SCAN's bands, and all are moved by one shift, to the chosen method's least direct gap. Excitons, local fields, phonons and spin–orbit coupling are left out. G₀W₀'s gap includes the DFT code's correction for its incomplete basis. Abbe numbers are typically a quarter too high, and absorption near the edge is often only half the measured. The DFT code gives the shifted dielectric function and the gap's transitions, from few k-points, since it interpolates by k·p theory. Our own scripts work out the absorption, indices, Kane energy and a film's limiting efficiency under NREL's ASTM G173 spectrum.", "caveats": ["A shift to G₀W₀'s gap, with no excitons to draw the absorption back down, tends to make the index and its dispersion too low, most where the gap is wide."]}, "notes": ["A shift to G₀W₀'s gap, with no excitons to draw the absorption back down, tends to make the index and its dispersion too low, most where the gap is wide. Our tests of the index and the Abbe number were with HSE06's gap."], "caution": "Some of these results are doubtful; see the notes after them.", "values": {"photon_energy_at_which_absorption_reaches_1_per_μm_in_eV": 1.16, "height_of_the_onset_of_absorption_above_the_band_gap_in_eV": 0.07, "Kane_energy_of_the_transition_across_the_least_direct_gap_in_eV": 2.31, "spread_of_the_onset_of_absorption_between_polarisations_in_eV": 0.18, "absorption_coefficient_at_589_nm_in_per_μm": 8.01, "limiting_solar_efficiency_of_a_film_500_nm_thick_in_%": 30.3, "refractive_index_at_589_nm": 2.87, "refractive_index_at_589_nm_if_that_lies_below_the_direct_gap": null, "long-wave_refractive_index_by_independent_particles": 2.71, "electronic_permittivity_by_independent_particles": 7.36, "birefringence_at_589_nm": 0.109, "birefringence_at_589_nm_if_that_lies_below_the_direct_gap": null, "long-wave_birefringence_by_independent_particles": 0.009, "Abbe_number": null, "band_gap_by_G₀W₀_to_which_the_spectrum_is_moved_in_eV": 1.09}, "structure": {"cell": {"a": 6.124, "c": 11.774}, "sites": [["Ag", "4a", 0, 0, 0], ["In", "4b", 0, 0, 0.5], ["Se", "8d", 0.2556, 0.25, 0.125]], "relaxed_in": "r²SCAN+rVV10", "starting_structure": "a measured one from the Crystallography Open Database"}, "notes_on_the_results": {"notes": ["Optical spectrum by independent particles, in the DFT code with r²SCAN+rVV10, without excitons, local fields, phonons or spin–orbit coupling. Every transition is moved up by 0.72 eV, which makes the least direct gap the same as in G₀W₀ from r²SCAN, 1.09 eV. That is also its band gap.", "The transition across r²SCAN+rVV10's least direct gap, at Γ, is allowed: its Kane energy 2|p|²/m is 2.31 eV, as a mean over polarisations (0.00 across c and 6.9 along c).", "Averaged over polarisations, absorption reaches 1 per μm (10⁴ cm⁻¹) at 1.16 eV, which is 0.07 eV above the band gap of 1.09 eV, and 10 per μm at 2.37 eV. At 589 nm (2.10 eV) it is 8.0 per μm.", "Some polarisation reaches 1 per μm at 1.09 eV, and at 1.27 eV all of them do, a spread of 0.18 eV. By axis, it is first reached at 1.27 eV across c and 1.09 eV along c.", "Up to 8 eV, the mean ε₂ has peaks of 5.9 at 3.2 eV, 5.5 at 4.0 eV, 7.7 at 5.7 eV and 8.9 at 7.0 eV.", "With the ions held, the mean permittivity is 7.36 in the static limit, for a long-wave index of 2.71 and a birefringence of 0.009. At 589 nm the mean refractive index is 2.87 (2.91 across c and 2.80 along c), with a birefringence of 0.109. That photon's energy lies above the direct gap, so the index there is the real part of a complex one, and can change fast with the wavelength. The mean index rises by 0.0569 from 656 to 486 nm, for an Abbe number of 32.9, which doesn't count, since the crystal absorbs at or near those wavelengths.", "Sunlight (AM1.5G) offers 44.5 mA/cm² above the band gap of 1.09 eV, of which a film 500 nm thick on a mirror, with no reflection at its front, absorbs 41.5. With only the radiative loss of a perfect absorber with that gap, the film's efficiency would be 30.3%.", "The shift exceeds the gap that it corrects, so the strength of the absorption near the edge is uncertain.", "The compact d levels of Ag converge very slowly with the basis in GW, so where they form a band edge, the gap rests on the DFT code's correction for that basis, and may be off by a few tenths of an eV."], "on_the_method": {"caveats": ["The compact d levels of Ag converge very slowly with the basis in GW, so where they form a band edge, the gap rests on the DFT code's correction for that basis, and may be off by a few tenths of an eV."]}}, "run_times": {"this_calculation": ["G₀W₀@r²SCAN quasiparticle energies with their ground state (8 atoms, 32 k-points, 565 bands, 100 eV screening cutoff): 9.0 min on 4 vCPUs (Intel Xeon).", "G₀W₀@r²SCAN quasiparticle energies with their ground state (8 atoms, 4×4×4 k-mesh, 565 bands, 100 eV screening cutoff): 5.1 min on 16 vCPUs (AMD EPYC).", "G₀W₀@r²SCAN quasiparticle energies with their ground state (8 atoms, 128 k-points, 565 bands, 100 eV screening cutoff): 28 min on 60 vCPUs (AMD EPYC).", "r²SCAN+rVV10 single point with band energies, 2 runs (8 atoms, 5×5×5 k-mesh): 26 s (bands at 9 k-points) and 29 s (bands at 10 k-points) on 4 vCPUs (Intel Xeon).", "G₀W₀@r²SCAN quasiparticle energies without the basis correction, with their ground state (8 atoms, 128 k-points, 565 bands, 100 eV screening cutoff): 61 s on 16 vCPUs (Intel Xeon).", "G₀W₀@r²SCAN quasiparticle energies with the basis correction, with their ground state (8 atoms, 128 k-points, 354 bands, 100 eV screening cutoff): 67 s on 16 vCPUs (Intel Xeon).", "r²SCAN+rVV10 single point with independent-particle optics (8 atoms, 147 k-points, 40 empty bands, k·p interpolation between the k-points): 8.6 min on 4 vCPUs (Intel Xeon).", "r²SCAN+rVV10 single point with independent-particle optics (8 atoms, 147 k-points, 1 k-point for the optics, 11 empty bands): 28 s on 4 vCPUs (AMD EPYC).", "Together these used 31 vCPU-hours."]}}